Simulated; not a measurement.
{"formula": "C10H8N6O4Tl2", "space_group": "P2_1/c", "property": "band gap", "method": {"name": "HSE06, without phonons or spin–orbit coupling, but for the values that name the coupling", "program": "dft", "known_error": "In our tests on 150 semiconductors to which it gave 1 to 4 eV, HSE06 missed the measured gap by 0.3 eV on average, and was up to about 1 eV too narrow in ionic ones."}, "notes": ["HSE06's band edges were sought on its k-mesh, at points where the ground state's bands lie at or near their edges, and where its own levels pointed to a narrower gap. So a place that symmetry doesn't fix is usually taken from those bands, and is only rough.", "The change that spin–orbit coupling makes to the gap is from HSE06 made self-consistent with it.", "Coordinates of k are in the reciprocal axes of the conventional cell."], "values": {"band_gap_eV": 3.28, "gap_type": "indirect", "valence_top_at": "zone-boundary point k = (0.5, 0, 0)", "conduction_bottom_at": "zone-boundary point k = (0, 0.5, 0)", "least_direct_gap_eV": 3.34, "least_direct_gap_at": "near k = (0.03, 0, −0.13)", "band_gap_with_spin_orbit_eV": 3.27, "least_direct_gap_with_spin_orbit_eV": 3.34}, "structure": {"cell": {"a": 4.263, "b": 13.618, "c": 11.711, "beta": 102.07}, "sites": [["Tl", "4e", 0.2305, 0.1406, 0.4631], ["C", "4e", 0.0629, 0.7108, 0.7811], ["C", "4e", 0.2259, 0.6283, 0.7459], ["C", "4e", 0.3385, 0.6446, 0.6362], ["C", "4e", 0.4272, 0.0984, 0.0275], ["C", "4e", 0.4294, 0.5252, 0.378], ["O", "4e", 0.136, 0.5468, 0.901], ["O", "4e", 0.2854, 0.7282, 0.5924], ["N", "4e", 0.0795, 0.2245, 0.19], ["N", "4e", 0.2519, 0.5464, 0.8074], ["N", "4e", 0.4837, 0.5749, 0.5833], ["H", "4e", 0.1657, 0.098, 0.0149], ["H", "4e", 0.1673, 0.5314, 0.3594], ["H", "4e", 0.4869, 0.0414, 0.2014], ["H", "4e", 0.4857, 0.6712, 0.4451]], "relaxed_in": "r²SCAN+rVV10", "starting_structure": "a measured one from the Crystallography Open Database"}, "ground_state": {"method": "r²SCAN+rVV10", "program": "dft", "energy_above_hull_meV_per_atom": 363, "band_gap_eV": 2.15, "band_gap_with_spin_orbit_eV": 2.16, "magnetic_order": "none"}, "run_times": {"this_property": ["HSE06 single point with band energies, 2 runs (60 atoms): 20 s (8 k-points, bands at 4 k-points) and 39 s (24 k-points, bands at 7 k-points) on 32 vCPUs (AMD EPYC).", "HSE06+SOC single point with band energies (60 atoms, 8 k-points, bands at 4 k-points): 2.5 min on 32 vCPUs (AMD EPYC).", "Together these used 1.8 vCPU-hours."]}}